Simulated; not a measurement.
{"formula": "VCo5Ga2", "space_group": "I4/mmm", "property": "relaxed structure and formation energy", "method": {"name": "r²SCAN", "program": "dft", "known_error": "On magnetic metals in our tests, it missed measured formation enthalpies by 0.08 eV per atom and volumes by 2% on average. Its competing phases and elements may have used any of our builds. Put on one zero, their energies agreed within 0.13 meV per atom in nine of ten, but about one magnetic run in fifty ended in another state."}, "notes": ["A learned potential took the relaxation's first steps, and DFT finished it. No distortion of lower symmetry was looked for, except any that an order of spins or orbitals brings, so the crystal may be unstable against one.", "The hull is built from a list of measured and predicted phases of these elements, in the same method. Most of those were relaxed by a learned potential and then loosely by DFT, which in a few left the potential's cell as it was.", "In our tests the cohesive energies of 22 transition metals missed by 0.4 eV per atom on average, and a compound carries its elements' errors in proportion.", "The states at the Fermi level are averaged over about 0.1 eV.", "A label such as Co1 counts that element's sites, in the structure's order.", "The formation energy is relative to bcc V, ferromagnetic fcc Co (lower in r²SCAN than its usual form) and α-Ga.", "Our list of phases has no other structure of this formula, so none was compared.", "r²SCAN puts the magnetic metals Cr, Fe and Co too low in energy beside many of their compounds, so one that has been made can seem unstable, most of all where that element is among its competing phases. In our tests, the formation energies of CoSb, Co₂P, Zr₂Co, HfCo₂, FeGe, FeSi and Cr₃Si lay about 0.1 to 0.2 eV per atom above measured ones, but those of Pt's alloys with Cr or Fe (CrPt₃, FePt, FePt₃ and Fe₃Pt) lay about as far below.", "r²SCAN can give a metal moments that are too large, or that the real one lacks, and can choose the wrong order."], "caution": "Some of these results are doubtful; see the notes after them.", "structure": {"cell": {"a": 4.059, "c": 11.315}, "sites": [["V", "2a", 0, 0, 0], ["Co", "2b", 0, 0, 0.5], ["Co", "8g", 0, 0.5, 0.1196], ["Ga", "4e", 0, 0, 0.2516]], "relaxed_in": "r²SCAN", "before_relaxation": {"source": "a calculated one from the Alexandria database", "space_group": "I4/mmm", "cell": {"a": 3.751, "c": 13.163}, "sites": [["V", "2a", 0, 0, 0], ["Co", "2b", 0, 0, 0.5], ["Co", "8g", 0, 0.5, 0.1224], ["Ga", "4e", 0, 0, 0.2511]]}}, "values": {"formation_energy_eV_per_atom": -0.13, "energy_above_hull_meV_per_atom": 76, "cohesive_energy_eV_per_atom": 4.38, "band_gap_eV": 0.0, "states_at_fermi_level_per_eV_per_atom": 0.58, "unenhanced_sommerfeld_coefficient_mJ_per_K2_per_mol_of_atoms": 1.36, "density_g_per_cm3": 8.64, "volume_Å3_per_atom": 11.65, "magnetic_order": "ferromagnetic", "kind_of_order_is_decided_in_this_method": true, "net_moment_μB_per_formula_unit": 7.26, "dimensions_of_bonding": 3, "is_polar": false, "nearest_neighbours_Å": {"Co–Co": 2.44, "V–Co": 2.44, "Co–Ga": 2.5}, "neighbours": {"V": "12 Co (8 at 2.44 and 4 at 2.87 Å) and 2 Ga at 2.85 Å", "Co1": "8 Co at 2.44 Å, 2 Ga at 2.81 Å and 4 V at 2.87 Å", "Co2": "2 V at 2.44 Å, 8 Co at 2.44 to 2.95 Å and 4 Ga (2 at 2.50 and 2 at 2.52 Å)", "Ga": "9 Co (4 at 2.50, 4 at 2.52 and 1 at 2.81 Å), 1 V at 2.85 Å and 4 Ga at 2.87 Å"}, "lowest_mixture_of_other_formulas": [{"formula": "Co2VGa", "space_group": "Fm-3m", "share_of_atoms": 0.5, "formation_energy_eV_per_atom": -0.318, "structure_is_from": "the Materials Project"}, {"formula": "CoGa", "space_group": "Pm-3m", "share_of_atoms": 0.25, "formation_energy_eV_per_atom": -0.189, "structure_is_from": "the Materials Project"}, {"formula": "Co", "share_of_atoms": 0.25}], "energy_above_that_mixture_meV_per_atom": 76}, "notes_on_the_results": {"notes": ["The crystal's relaxation moved far from the starting structure."]}, "run_times": {"relaxation_and_ground_state": ["The learned potential PET-OMat, first guess at the structure, which DFT may not use (8 atoms): 7 s on 4 vCPUs (AMD EPYC).", "r²SCAN single point, 2 runs (8 atoms, spin-polarised): 23 s (100 k-points) and 51 s (512 k-points, light settings) on 4 vCPUs (AMD EPYC).", "r²SCAN relaxation, 6 runs (spin-polarised): from 9 s (8 atoms, 400 k-points, 2 steps) to 72 s (32 atoms, 120 k-points, 9 steps) on 16 vCPUs (AMD EPYC), summing to 3.0 min.", "r²SCAN single point, 12 runs: from 8 s (8 atoms, 512 k-points, light settings) to 54 s (8 atoms, 512 k-points, spin-polarised, light settings) on 4 vCPUs (AMD EPYC), summing to 4.9 min.", "r²SCAN single point, 9 runs (spin-polarised): from 13 s (16 atoms, 486 k-points) to 65 s (32 atoms, 264 k-points) on 16 vCPUs, summing to 5.2 min.", "r²SCAN single point with band energies (8 atoms, 864 k-points, bands at 187 k-points, spin-polarised): 16 s on 16 vCPUs (AMD EPYC).", "Together these used 2.7 vCPU-hours."]}}